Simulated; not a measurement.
{"formula": "La5AuS4", "space_group": "C2/m", "property": "Bader charges", "method": {"name": "r²SCAN+rVV10, with Bader's analysis of the density", "program": "our DFT code", "known_error": "In our tests on over 100 crystals, our DFT code's and VASP's mean charges of an element differed by 0.01 e in the median, and by about 0.3 e at most, in perchlorates, where our DFT code's match a calculation with all the electrons."}, "notes": ["A Bader charge is not an oxidation state: in a salt it's usually smaller, and in an alloy it also counts how the atoms share the space.", "Our own script averages the atoms' charges, and gives any maximum of the density on a bond between two like atoms of a non-metal or metalloid to those atoms.", "Electrons between the atoms, as in an electride, count as an atom's unless the density has a maximum there.", "The values leave out spin–orbit coupling."], "structure": {"cell": {"a": 14.041, "b": 4.162, "c": 10.331, "beta": 119.75}, "sites": [["La", "2a", 0, 0, 0], ["La", "4i", 0.2028, 0, 0.809], ["La", "4i", 0.3944, 0, 0.6034], ["Au", "2c", 0, 0, 0.5], ["S", "4i", 0.2018, 0, 0.2953], ["S", "4i", 0.4021, 0, 0.1001]], "relaxed_in": "r²SCAN+rVV10", "starting_structure": "a calculated one from the Alexandria database"}, "values": {"mean_charges_e": {"La": 1.59, "Au": -1.74, "S": -1.55}, "mean_basin_volumes_Å3": {"La": 22.7, "Au": 35.5, "S": 28.3}}, "ground_state": {"method": "r²SCAN+rVV10", "program": "our DFT code", "energy_above_hull_meV_per_atom": 47, "magnetic_order": "none"}, "run_times": {"this_property": ["Our DFT code, r²SCAN+rVV10 single point with Bader charges (10 atoms, 400 k-points): 18 s on 16 vCPUs (AMD EPYC)."]}}